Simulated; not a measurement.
{"formula": "Na2BeF4", "space_group": "P2_1/c", "property": "orbital make-up of the electronic states", "method": {"name": "r²SCAN, with Löwdin's projections of the states", "program": "our DFT code", "known_error": "In our tests on 61 crystals, our DFT code and VASP agreed within 0.05 eV on a centre and 1 point on a share nine times in ten, but another choice of orbitals often changes a share by 10 to 60% of itself, and typically moves a centre by 0.1 eV, or by 0.3 for an early metal's d and 0.7 for a metal's p."}, "notes": ["Our DFT code projects the states on free atoms' orbitals, made orthogonal by Löwdin's method, and our own script averages over energy, so counts and shares are approximate.", "A shell's centre is the mean energy of the middle 80% of its filled states, over all its element's atoms, and its marks are the means around their 10% and 90% points. Its count includes its share of the bonds, so a formally empty shell has one too.", "What a shell has below the lowest energy that is counted, as in the 2s bands of N, O and F, is left out, so its count can be short.", "Energies are from the valence-band top, and states are counted down to −12 eV. A shell may have gaps between its marks, so its centre is a mean and needn't be a level. Weight in a distant band can pull a mark far out, and the centre too.", "The shares of the highest filled and the lowest empty state are means over any states that are degenerate with them. Those within 0.3 eV can differ, since a flatter band nearby can outweigh that state.", "The remaining notes are on the crystal's structure and ground state.", "The gap of a halide in r²SCAN is typically 25 to 35% too narrow, by our tests."], "caution": "Some of these results are doubtful; see the notes after them.", "structure": {"cell": {"a": 5.533, "b": 7.926, "c": 8.773, "beta": 118.44}, "sites": [["Na", "4e", 0.0865, 0.1562, 0.3735], ["Na", "4e", 0.3531, 0.0137, 0.1338], ["Be", "4e", 0.2544, 0.6952, 0.9621], ["F", "4e", 0.0154, 0.6821, 0.433], ["F", "4e", 0.1743, 0.6067, 0.7896], ["F", "4e", 0.2876, 0.5644, 0.1015], ["F", "4e", 0.4818, 0.1957, 0.9777]], "relaxed_in": "r²SCAN", "starting_structure": "a measured one from the Crystallography Open Database"}, "values": {"filled_shells": {"F 2p": {"electrons_per_atom": 5.7, "centre_eV": -1.2, "lower_mark_eV": -2.7, "upper_mark_eV": -0.2}}, "shares_within_0.3_eV_of_the_valence_band_top_percent": {"F 2p": 99, "the rest": 1}, "shares_within_0.3_eV_of_the_conduction_band_bottom_percent": {"F 2p": 1, "the rest": 99}, "shares_of_the_highest_filled_state_percent": {"F 2p": 100}, "shares_of_the_lowest_empty_state_percent": {"the rest": 100}}, "ground_state": {"method": "r²SCAN", "program": "our DFT code", "energy_above_hull_meV_per_atom": 0, "magnetic_order": "none"}, "notes_on_the_results": {"notes": ["The rest of the states lies in shells that aren't named, such as most elements' outer s, or in no orbital, as between the atoms. At the conduction-band bottom it is so large that the named shells are a poor description. Most metals' empty p shells aren't projected on, so their neighbours' counts and shares take in part of that weight."]}, "run_times": {"this_property": ["Our DFT code, r²SCAN single point with density of states (28 atoms, 80 k-points, 560-point k-mesh for the density of states): 38 s on 16 vCPUs (AMD EPYC)."]}}